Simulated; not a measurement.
{"formula": "Cs2Ru(NO)(C2O4)Cl3", "space_group": "P-1", "property": "spin–orbit splittings at the band edges", "method": {"name": "r²SCAN with spin–orbit coupling", "program": "dft", "known_error": "In our tests on 11 semiconductors with no atom heavier than tellurium, r²SCAN's split-off energies were typically 5% under the measured ones (in Carrier and Wei, arXiv:cond-mat/0403409), while its gaps are usually too narrow, and its spin splittings have had only one test against measurement (Sakano et al., arXiv:1205.3005)."}, "notes": ["The bands, and so the gap, were made self-consistent with spin–orbit coupling, with no atom moved.", "The crystal has an inversion, which with time reversal keeps every level twofold, so no band's spins are split.", "Coordinates of k are in the reciprocal axes of the conventional cell.", "The remaining notes are on the crystal's structure and ground state.", "The gap in r²SCAN is typically 20 to 30% too narrow, by our tests."], "structure": {"cell": {"a": 6.938, "b": 7.376, "c": 12.84, "alpha": 87.81, "beta": 80.33, "gamma": 67.52}, "sites": [["Cs", "2i", 0.0676, 0.1687, 0.1447], ["Cs", "2i", 0.1865, 0.6464, 0.4145], ["Ru", "2i", 0.3081, 0.1943, 0.7937], ["C", "2i", 0.3812, 0.0769, 0.3599], ["C", "2i", 0.4034, 0.9217, 0.6237], ["O", "2i", 0.2141, 0.1931, 0.4073], ["O", "2i", 0.2414, 0.0427, 0.6864], ["O", "2i", 0.3941, 0.8141, 0.5569], ["O", "2i", 0.3948, 0.9447, 0.2922], ["O", "2i", 0.4356, 0.4219, 0.9233], ["N", "2i", 0.3813, 0.3263, 0.8763], ["Cl", "2i", 0.0552, 0.6805, 0.1288], ["Cl", "2i", 0.2449, 0.4538, 0.672], ["Cl", "2i", 0.3786, 0.908, 0.8979]], "relaxed_in": "r²SCAN", "starting_structure": "a measured one from the Crystallography Open Database"}, "values": {"r²SCAN_gap_without_the_coupling_eV": 2.15, "r²SCAN_gap_with_the_coupling_eV": 2.13, "valence_top_at": "near k = (0, 0.08, −0.42)", "conduction_bottom_at": "Γ", "valence_spin_splitting_meV": 0, "valence_spin_splitting_coefficient_α_eV_Å": 0, "conduction_spin_splitting_meV": 0, "conduction_spin_splitting_coefficient_α_eV_Å": 0}, "ground_state": {"method": "r²SCAN", "program": "dft", "energy_above_hull_meV_per_atom": 107, "magnetic_order": "none"}, "notes_on_the_results": {"notes": ["Without the coupling, neither edge is a threefold level that lies clear of the other bands, so no split-off energy is given."]}, "run_times": {"this_property": ["r²SCAN+SOC single point with band energies (28 atoms, 18 k-points, with a search for the band edges over many further k-points): 36 s on 16 vCPUs (AMD EPYC)."]}}